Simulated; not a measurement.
{"formula": "Cu2ZrTe2S", "space_group": "C2/m", "property": "phonon spectrum", "method": {"name": "harmonic phonons by finite displacements in r²SCAN", "program": "The DFT code for the forces and phonopy 4.13 for the interpolation, with our own scripts for the force constants and sums", "known_error": "In our tests of r²SCAN on insulators without moments, the highest optical frequency at Γ, without any longitudinal shift, was typically 1.3% from the measured one (91 crystals) and the entropy at 298 K 1.2% (62), with nine in ten within about 6 and 4%, but one soft polar mode was 30% too low."}, "notes": ["The force constants are from frozen waves at 6 distinct wavevectors, on a superlattice that is at least 8 Å across.", "The LO–TO splitting is from Born charges and ε∞ found by perturbation theory with r²SCAN.", "The optical frequencies at Γ are without the shift of the longitudinal modes.", "On a superlattice under 10 Å across the displacements may be off by 5% or more, since it has few of the long waves on which they rest.", "The sums over the modes are given whether or not the crystal survives to each temperature, and leave out anharmonicity and thermal expansion.", "An instability between the calculated wavevectors could be missed, as could a weak one to a uniform strain.", "The Debye temperature is that of a Debye spectrum with the same mean frequency, and can lie far from the usual one, which rests on the sound waves.", "The dispersion's lines are in the reciprocal axes of the conventional cell, and run from Γ up to the wave that doubles the primitive cell. A point with * is interpolated, which is least sure for the lowest branches, and can make a real mode imaginary. At ζ = 0 the longitudinal modes have their shift for that direction. On a superlattice under 10 Å across, a low mode with * can be off by half or more, as one was in our test of HfVGe.", "Wavevectors q are in the reciprocal axes of the conventional cell.", "The values leave out spin–orbit coupling.", "The remaining notes are on the crystal's structure and ground state.", "r²SCAN puts Cu's and Ag's filled d levels too high, so such a compound's gap is typically 0.6 to 1.1 eV too narrow, and can close."], "values": {"has_imaginary_modes": false, "highest_frequency_cm-1": 316, "optical_frequencies_at_gamma_cm-1": [41, 55, 65, 65, 76, 83, 99, 100, 101, 105, 116, 120, 130, 135, 146, 147, 153, 154, 159, 168, 172, 172, 173, 186, 188, 217, 220, 243, 269, 280, 280, 303, 307], "highest_longitudinal_frequency_at_gamma_cm-1": 316, "frequencies_at_zone_boundary_cm-1": {"q = (1, 0, 0)": [23, 29, 34, 44, 56, 59, 69, 78, 83, 86, 100, 104, 105, 109, 120, 130, 135, 142, 150, 152, 154, 162, 171, 171, 172, 173, 186, 189, 218, 221, 246, 269, 280, 280, 303, 313], "q = (0, 0, 1/2)": [26, 35, 40, 58, 59, 60, 60, 76, 84, 89, 101, 104, 107, 116, 121, 123, 131, 147, 147, 149, 154, 164, 170, 171, 172, 172, 185, 187, 215, 221, 244, 269, 280, 280, 301, 313], "q = (1, 0, 1/2)": [29, 32, 38, 56, 59, 61, 72, 74, 77, 89, 100, 106, 108, 119, 120, 123, 131, 144, 148, 149, 155, 161, 168, 172, 172, 173, 187, 187, 216, 223, 245, 269, 280, 280, 303, 308], "q = (1/2, 1/2, 0)": [60, 62, 71, 79, 80, 84, 87, 98, 99, 104, 104, 117, 117, 123, 127, 128, 137, 139, 150, 150, 155, 159, 165, 166, 168, 170, 190, 190, 219, 220, 243, 268, 291, 294, 303, 306], "q = (1/2, 1/2, 1/2)": [60, 65, 68, 76, 79, 84, 84, 88, 92, 99, 101, 115, 116, 123, 125, 126, 145, 146, 153, 156, 159, 160, 165, 165, 169, 170, 186, 186, 221, 221, 243, 267, 290, 293, 303, 306]}, "dispersion_cm-1": {"(ζ, 0, 0)": {"ζ = 0": [0, 0, 0, 41, 55, 65, 65, 76, 83, 99, 100, 102, 105, 116, 120, 130, 135, 146, 147, 153, 155, 159, 170, 172, 172, 173, 187, 188, 217, 223, 247, 269, 279, 280, 303, 313], "ζ = 1/2*": [14, 18, 35, 39, 54, 55, 71, 78, 83, 94, 100, 103, 105, 112, 120, 130, 135, 144, 149, 153, 153, 160, 170, 172, 172, 173, 186, 188, 217, 222, 246, 269, 280, 280, 303, 313], "ζ = 1": [23, 29, 34, 44, 56, 59, 69, 78, 83, 86, 100, 104, 105, 109, 120, 130, 135, 142, 150, 152, 154, 162, 171, 171, 172, 173, 186, 189, 218, 221, 246, 269, 280, 280, 303, 313]}, "(0, ζ, 0)": {"ζ = 0": [0, 0, 0, 41, 56, 65, 65, 76, 83, 99, 101, 101, 105, 116, 120, 135, 137, 146, 147, 153, 155, 159, 168, 172, 172, 173, 186, 188, 217, 220, 243, 269, 279, 303, 307, 308], "ζ = 1/2*": [60, 62, 71, 79, 79, 84, 88, 98, 99, 103, 105, 117, 117, 123, 127, 127, 138, 138, 150, 150, 155, 159, 165, 166, 167, 170, 189, 190, 219, 220, 243, 268, 291, 294, 303, 306], "ζ = 1": [23, 29, 34, 44, 56, 59, 69, 78, 83, 86, 100, 104, 105, 109, 120, 130, 135, 142, 150, 152, 154, 162, 171, 171, 172, 173, 186, 189, 218, 221, 246, 269, 280, 280, 303, 313]}, "(0, 0, ζ)": {"ζ = 0": [0, 0, 0, 41, 55, 65, 65, 76, 83, 99, 100, 102, 105, 116, 120, 130, 135, 147, 147, 153, 155, 160, 169, 172, 172, 173, 187, 188, 217, 222, 243, 269, 279, 280, 303, 312], "ζ = 1/4*": [18, 23, 35, 40, 57, 62, 67, 79, 80, 94, 101, 103, 106, 116, 120, 130, 131, 145, 149, 152, 153, 162, 171, 172, 172, 173, 183, 189, 216, 222, 244, 269, 279, 280, 302, 313], "ζ = 1/2": [26, 35, 40, 58, 59, 60, 60, 76, 84, 89, 101, 104, 107, 116, 121, 123, 131, 147, 147, 149, 154, 164, 170, 171, 172, 172, 185, 187, 215, 221, 244, 269, 280, 280, 301, 313]}}, "density_of_states": {"bin_width_cm-1": 20, "percent_of_modes": [0, 2, 6, 10, 10, 9, 9, 13, 13, 6, 3, 3, 3, 3, 5, 6]}, "mean_frequency_cm-1": 152, "mean_frequency_by_element_cm-1": {"Cu": 133, "Zr": 162, "Te": 119, "S": 251}, "debye_temperature_of_the_mean_frequency_K": 292, "widest_gap_cm-1": 25, "branch_groups": [{"branches": 26, "range_cm-1": [0, 174], "kinetic_energy_percent": {"Te": 41, "Cu": 39, "Zr": 15}}, {"branches": 2, "range_cm-1": [182, 190], "kinetic_energy_percent": {"Cu": 56, "Te": 29, "Zr": 13}}, {"branches": 2, "range_cm-1": [215, 226], "kinetic_energy_percent": {"Zr": 51, "Te": 32, "Cu": 15}}, {"branches": 1, "range_cm-1": [243, 248], "kinetic_energy_percent": {"S": 76, "Cu": 20}}, {"branches": 1, "range_cm-1": [267, 269], "kinetic_energy_percent": {"S": 83, "Cu": 15}}, {"branches": 4, "range_cm-1": [279, 316], "kinetic_energy_percent": {"S": 80, "Zr": 18}}], "zero_point_energy_meV_per_atom": 28.3, "vibrational_free_energy_meV_per_atom": {"50 K": 28, "100 K": 23, "200 K": 1, "298 K": -32, "600 K": -175, "1000 K": -426}, "vibrational_entropy_J_per_K_mol_atoms": {"50 K": 4.7, "100 K": 13.6, "200 K": 27.4, "298 K": 36.6, "600 K": 53.5, "1000 K": 66.1}, "isochoric_heat_capacity_J_per_K_mol_atoms": {"50 K": 8.7, "100 K": 16.9, "200 K": 22.2, "298 K": 23.6, "600 K": 24.6, "1000 K": 24.8}, "isochoric_specific_heat_at_298_K_J_per_g_K": 0.28, "mean_on_site_force_constant_N_per_m": {"Cu": 76, "Zr": 167, "Te": 124, "S": 128}, "rms_displacement_along_one_axis_at_298_K_Å": {"Cu": 0.115, "Zr": 0.09, "Te": 0.095, "S": 0.099}, "rms_displacement_along_one_axis_at_0_K_Å": {"Cu": 0.05, "Zr": 0.039, "Te": 0.038, "S": 0.051}, "rms_displacement_by_axis_at_298_K_Å": {"Cu": {"a": 0.119, "b": 0.116, "c": 0.112}, "Zr": {"a": 0.088, "b": 0.091, "c": 0.091}, "Te": {"a": 0.094, "b": 0.1, "c": 0.091}, "S": {"a": 0.101, "b": 0.095, "c": 0.104}}}, "structure": {"cell": {"a": 19.664, "b": 4.011, "c": 7.251, "beta": 98.59}, "sites": [["Cu", "4i", 0.0419, 0, 0.1623], ["Cu", "4i", 0.2868, 0, 0.5774], ["Zr", "4i", 0.3614, 0, 0.9519], ["Te", "4i", 0.25, 0, 0.2182], ["Te", "4i", 0.4204, 0, 0.625], ["S", "4i", 0.0811, 0, 0.8781]], "relaxed_in": "r²SCAN", "starting_structure": "a calculated one from the Open Quantum Materials Database"}, "ground_state": {"method": "r²SCAN", "program": "dft", "energy_above_hull_meV_per_atom": 9, "magnetic_order": "none"}, "notes_on_the_results": {"notes": ["The zone's boundary is listed only where a wave doubles the cell. The softest mode there has 53% of its kinetic energy on Te, 28% on Cu and 15% on Zr, and moves the atoms mostly along b."]}, "run_times": {"this_property": ["r²SCAN single point, 97 runs: from 14 s (12 atoms, 216 k-points) to 3.0 min (24 atoms, 108 k-points) on 16 vCPUs, summing to 99 min.", "r²SCAN DFPT permittivity and Born charges with their ground state (12 atoms, 135 k-points, 375-point k-mesh for the density and further k-points of its own for the field's response): 4.9 min on 16 vCPUs (Intel Xeon).", "phonopy, phonon spectrum and thermal properties from given force constants (12 atoms): 6 s on 4 vCPUs (AMD EPYC).", "phonopy, phonon density of states from given force constants (12 atoms): 3 s on 4 vCPUs (AMD EPYC).", "phonopy, phonon dispersion from given force constants (12 atoms): 2 s on 4 vCPUs (AMD EPYC).", "Together these used 28 vCPU-hours."]}}